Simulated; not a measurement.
{"material": "amorphous Si₅₁Al₄₉ oxynitride with 12% N", "family": "silicate glasses and oxynitrides", "design": {"base": "Si", "second": "Al", "second_percent": 49, "third": null, "third_percent": 0, "fourth": null, "fourth_percent": 0, "nitrogen": 12}, "nominal_atomic_percent": {"Al": 18.45, "N": 7.48, "O": 54.86, "Si": 19.2}, "method": "The learned potential PET-MAD-S 1.6 cooled 6 melts of about 100 atoms (starting temperature 3800 to 4300 K) at 84 to 95 K/ps, with its pressure corrected to DFT's, to 45% of their starting temperature, and then to 300 K in a few ps. r²SCAN+rVV10 then relaxed each glass's atoms and volume at 0 K. Springs kept the hot anions from pairing. So fast a quench leaves more disorder than a real glass has, and the composition may really crystallise or unmix. VASP then calculated the cells in r²SCAN+rVV10 at one k-point, without spin. A learned potential proposes how the ions follow a strain or a field, and directions in which it slides are pinned. That can leave one cell's modulus a fifth too high. The moduli are Voigt's averages, an upper bound. Neighbours are counted within 1.32 times the cation's usual distance to its three nearest anions, and their means are over the cations. The mean bond length averages each kind of bond's median. The formation energy is from the elements' crystals and molecules, with no correction. The electrons' responses are plain r²SCAN's. The spectrum is of independent electrons on a finer mesh, with the empty bands raised by HSE06's shift. Tauc's line is fitted where α is 30,000 to 200,000 per cm, and no gap is given where it ends well below the cells' lowest transitions. The index is at 633 nm, from ε∞ in a finite field, with that spectrum's dispersion.", "check_against_measurements": {"summary": "Against measurements on dense films and bulk glasses of oxides and oxynitrides, this method's mean error, and its root-mean-square error in a change, were: density 1% low and 5% (45 cases); Young's modulus 18% low and 21% (29 cases); index 1% high and 3% (34 cases); dielectric constant κ 3% low and 37% (76 cases); Tauc gap 13% low and 23% (31 cases, and 1 with no value). Over amorphous materials of all sorts, they were 1% high and 2% for 50 bond lengths, and 1% high and 13% for 53 coordination numbers. No formation energy or thermal conductivity was compared.", "properties": {"density": {"bar": "met", "least_change_taken_as_resolved": "12%"}, "Young's modulus": {"bar": "missed, with an error in a change of 21% (23% among films), against a bar of 11% and 64% for predicting no change", "least_change_taken_as_resolved": "26%"}, "refractive index": {"bar": "missed, with an error in a change of 4.1% among films, against a bar of 3.5% and 19% for predicting no change", "least_change_taken_as_resolved": "7%"}, "dielectric constant κ": {"bar": "missed, with an error in a change of 37% (45% among films), against a bar of 15% and 90% for predicting no change", "least_change_taken_as_resolved": "45%"}, "Tauc gap": {"bar": "missed, with an error in a change of 23%, against a bar of 9% and 39% for predicting no change", "least_change_taken_as_resolved": "26%"}, "mean bond length": {"bar": "missed, with an error in a change of 2.7% among films, against a bar of 2% and 22% for predicting no change", "least_change_taken_as_resolved": "4%"}, "mean coordination number": {"bar": "missed, with an error in a change of 13% (15% among films), against a bar of 10% and 69% for predicting no change", "least_change_taken_as_resolved": "17%"}}}, "density_g_per_cm3": {"mean": 2.723, "standard_error": 0.069, "cells": 6}, "youngs_modulus_gpa": {"mean": 114.265, "standard_error": 6.707, "cells": 6}, "refractive_index": {"mean": 1.638, "standard_error": 0.015, "cells": 4}, "static_dielectric_constant": {"mean": 6.48, "standard_error": 0.307, "cells": 4}, "tauc_gap_ev": {"mean": 5.883, "standard_error": 0.02, "cells": 4}, "mean_coordination": {"mean": 4.159, "standard_error": 0.05, "cells": 6}, "mean_bond_length_angstrom": {"mean": 1.73, "standard_error": 0.005, "cells": 6}, "formation_energy_ev_per_atom": {"mean": -2.778, "standard_error": 0.012, "cells": 6}, "neighbours": {"Al": {"N": {"number": 0.55, "median_distance_angstrom": 1.841}, "O": {"number": 3.766, "median_distance_angstrom": 1.813}}, "N": {"Al": {"number": 1.356, "median_distance_angstrom": 1.841}, "Si": {"number": 1.778, "median_distance_angstrom": 1.704}}, "O": {"Al": {"number": 1.263, "median_distance_angstrom": 1.813}, "Si": {"number": 1.163, "median_distance_angstrom": 1.627}}, "Si": {"N": {"number": 0.69, "median_distance_angstrom": 1.704}, "O": {"number": 3.319, "median_distance_angstrom": 1.627}}}, "spectrum": {"note": "Near and below the gap it includes the defect states that so fast a quench leaves.", "photon_energy_ev": [4.9, 5.4, 5.9, 6.4, 6.9, 7.4, 7.9, 8.4, 8.9], "epsilon_2": [0.002, 0.01, 0.046, 0.103, 0.199, 0.364, 0.623, 0.833, 1.149]}, "notes_on_the_results": {"remarks": ["HSE06's highest filled and lowest empty levels at Γ, which may be a defect's, lie 4.76, 5.25, 4.94, 5.08 eV apart in the cells. It puts the six levels on each side of the gap 1.03 eV further apart, on average, than r²SCAN does.", "Tauc's line is fitted to the cells' mean r²SCAN spectrum of independent electrons, raised by that much, where α is 30,000 to 200,000 cm⁻¹. α first reaches 10,000 cm⁻¹ at 6.10 eV and 100,000 cm⁻¹ at 7.70 eV.", "The cells' own indices are 1.665, 1.622, 1.661, 1.602, and those cells' mean density is 2.780 g/cm³."]}, "run_times": ["melt and quench on the learned potential PET-MAD-S 1.6, 6 runs (98 to 101 atoms): 3,196 to 4,171 s each on 4 vCPUs (Intel Xeon).", "r²SCAN+rVV10 relaxation in VASP, 6 runs (98 to 101 atoms): 243 to 349 s each on 16 vCPUs (AMD EPYC, Intel Xeon).", "r²SCAN response to a field in VASP, 4 runs (98 to 101 atoms): 453 to 947 s each on 16 vCPUs (AMD EPYC, Intel Xeon).", "r²SCAN+rVV10 force constants in VASP, 4 runs (98 to 101 atoms): 341 to 518 s each on 16 vCPUs (AMD EPYC, Intel Xeon).", "r²SCAN+rVV10 elastic constants in VASP, 6 runs (98 to 101 atoms): 494 to 1,054 s each on 16 vCPUs (AMD EPYC, Intel Xeon).", "HSE06 levels in VASP, 4 runs (98 to 101 atoms): 88 to 129 s each on 16 vCPUs (AMD EPYC, Intel Xeon).", "r²SCAN optical spectrum in VASP, 4 runs (98 to 101 atoms): 319 to 586 s each on 16 vCPUs (AMD EPYC, Intel Xeon)."]}